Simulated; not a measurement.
{"formula": "AuTlSb", "space_group": "Pna2_1", "property": "Mössbauer parameters", "of": {"nucleus": "197Au"}, "method": {"name": "r²SCAN+rVV10", "program": "dft", "known_error": "Those of linear gold(I) were 11 to 38% too small, and those of square-planar gold(III) up to 1.9 mm/s off, most of all where the measured one is near zero."}, "notes": ["Spin–orbit coupling is left out, which can move the gradients at and beside Au, Tl and Sb. In our tests it moved some heavy elements' by next to nothing, and Bi's in Bi₂Se₃ by over half.", "The line was fitted to shifts from −1.47 to +2.45 mm/s, so one outside that range may be further off."], "values": {"sites": {"Au1": {"isomer_shift_mm_per_s": null, "quadrupole_splitting_mm_per_s": 3.02, "Vzz_1e21_V_per_m2": 27.8, "asymmetry": 0.39, "Vzz_axis": "at 88° to its shortest bond (to Sb)"}, "Au2": {"isomer_shift_mm_per_s": null, "quadrupole_splitting_mm_per_s": 2.74, "Vzz_1e21_V_per_m2": 24.9, "asymmetry": 0.48, "Vzz_axis": "towards a neighbouring Tl"}}}, "structure": {"cell": {"a": 6.598, "b": 14.489, "c": 6.574}, "sites": [["Au", "4a", 0.0367, 0.1093, 0], ["Au", "4a", 0.0381, 0.3591, 0.4772], ["Tl", "4a", 0.0794, 0.7041, 0.386], ["Tl", "4a", 0.1238, 0.4657, 0.1119], ["Sb", "4a", 0.1045, 0.9281, 0.1192], ["Sb", "4a", 0.1531, 0.1812, 0.3657]], "relaxed_in": "r²SCAN+rVV10", "starting_structure": "a calculated one from the Materials Project"}, "ground_state": {"method": "r²SCAN+rVV10", "program": "dft", "energy_above_hull_meV_per_atom": 0, "magnetic_order": "none"}, "notes_on_the_results": {"notes": ["The parameters are for atoms at rest. Velocities are for the γ ray of 77.3 keV. The splitting has the sign of eQVzz, for the ground level's tabulated quadrupole moment Q of +547 mb (Stone, IAEA, INDC(NDS)-0833, 2021). A site's number counts its element's sites in the structure's order.", "At Au1 the isomer shift comes out as +2.87 mm/s.", "At Au2 the isomer shift comes out as +2.98 mm/s.", "By Löwdin's projections in the DFT code, Au1's d orbitals hold 9.62 electrons, and dxy + dx²−y² − (dxz + dyz)/2 − dz² is −0.09, with z along the axis of Vzz; Au2's d orbitals hold 9.61 electrons, and dxy + dx²−y² − (dxz + dyz)/2 − dz² is −0.06, with z along the axis of Vzz. These counts move charge from anions to cations, so they compare only between sites with like neighbours, and to about 0.03 electron. A positive imbalance makes Vzz more positive, but uneven p orbitals, which aren't counted, often outweigh it.", "The isomer shift is against a source in Pt, from the density at the nucleus by a straight line that is fitted to the measured shifts of 12 sites. It misses those by nearly a fifth of their range, so the shift isn't given as a value."]}, "run_times": {"this_property": ["r²SCAN+rVV10 single point with electric field gradients (24 atoms, 294 k-points): 3.2 min on 16 vCPUs (Intel Xeon).", "r²SCAN+rVV10 single point with electric field gradients on a coarser k-mesh as a check (24 atoms, 168 k-points): 4.6 min on 4 vCPUs (Intel Xeon).", "r²SCAN+rVV10 single point (24 atoms, 168 k-points): 84 s on 16 vCPUs (AMD EPYC).", "Together these used 93 vCPU-minutes."]}}